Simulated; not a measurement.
{"formula": "Co4Ni", "space_group": "I4/m", "property": "plasma frequency and Fermi velocity", "method": {"name": "r²SCAN", "program": "The DFT code and BoltzTraP2 26.3.1", "known_error": "In our tests on 28 metals, its plasma frequencies missed the measured ones by 13% in the median and were mostly too high, most of all in the magnets Fe and FeSn, at 1.7 and 2.6 times the measured."}, "notes": ["BoltzTraP2 interpolated the bands from 1352 irreducible k-points. The sums over the Fermi surface are at 300 K, without spin–orbit coupling. The plasma frequency is Drude's, unscreened. All electrons are taken to have one mean free path λ, which isn't calculated. Correlations that make electrons heavier are left out.", "These are the figures of the magnetic order that is given, and can change much with that order.", "The remaining notes are on the crystal's structure and ground state.", "r²SCAN puts the magnetic metals Cr, Fe and Co too low in energy beside many of their compounds, so one that has been made can seem unstable, most of all where that element is among its competing phases.", "r²SCAN can give a metal moments that are too large, or that the real one lacks, and can choose the wrong order."], "values": {"plasma_frequency_eV": 6.85, "rms_fermi_velocity_1e5_m_per_s": 4.61, "resistivity_times_mean_free_path_1e-16_ohm_m2": 6.9, "lowest_plasma_frequency_eV": 6.79, "highest_plasma_frequency_eV": 6.97, "resistivity_times_mean_free_path_along_best_axis_1e-16_ohm_m2": 6.2, "resistivity_times_mean_free_path_along_worst_axis_1e-16_ohm_m2": 7.31, "spin_polarisation_of_current_percent": 58}, "structure": {"cell": {"a": 5.51, "c": 3.525}, "sites": [["Co", "8h", 0.2011, 0.4001, 0], ["Ni", "2a", 0, 0, 0]], "relaxed_in": "r²SCAN", "starting_structure": "a calculated one from the Alexandria database"}, "ground_state": {"method": "r²SCAN", "program": "dft", "energy_above_hull_meV_per_atom": 27, "magnetic_order": "ferromagnetic"}, "notes_on_the_results": {"notes": ["The plasma frequency is 6.79 eV in the ab plane and 6.97 along c, with a root mean square of 6.85.", "The resistivity times λ is 7.31 × 10⁻¹⁶ Ω m² in the ab plane and 6.20 along c, with a harmonic mean of 6.90.", "The mean plasma frequency is 6.09 eV for the majority spin and 3.13 eV for the minority spin, which add in squares. In these sums the two spins have 0.13 and 0.78 states per eV and atom, with root-mean-square velocities of 10.9 and 2.27 × 10⁵ m/s. With one relaxation time, the current's spin polarisation is 58%, in favour of the majority spin."]}, "run_times": {"this_property": ["r²SCAN single point with band energies, 7 runs (5 atoms, 2,048 k-points, spin-polarised): from 11 s (bands at 181 k-points) to 18 s (bands at 537 k-points) on 16 vCPUs, summing to 93 s.", "BoltzTraP2, band interpolation and Boltzmann transport, 3 runs (5 atoms, 13 bands): from 25 s (181 irreducible k-points) to 33 s (1,352 irreducible k-points) on 4 vCPUs (Intel Xeon), summing to 86 s.", "Together these used 31 vCPU-minutes."]}}